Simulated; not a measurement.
{"formula": "CaMgRu2Ge2", "space_group": "P4mm", "property": "Bader charges", "method": {"name": "r²SCAN, with Bader's analysis of the density", "program": "our DFT code", "known_error": "In our tests on over 100 crystals, our DFT code's and VASP's mean charges of an element differed by 0.01 e in the median, and by about 0.3 e at most, in perchlorates, where our DFT code's match a calculation with all the electrons."}, "notes": ["Sites are numbered by element in the order of the structure's list, and are given only where an element's atoms differ by 0.05 e or more.", "A Bader charge is not an oxidation state: in a salt it's usually smaller, and in an alloy it also counts how the atoms share the space.", "Our own script averages the atoms' charges, and gives any maximum of the density on a bond between two like atoms of a non-metal or metalloid to those atoms.", "Electrons between the atoms, as in an electride, count as an atom's unless the density has a maximum there."], "values": {"mean_charges_e": {"Ca": 1.36, "Mg": 1.53, "Ru": -0.79, "Ge": -0.66}, "charges_of_unlike_sites_e": {"Ge1": -0.57, "Ge2": -0.75}, "mean_basin_volumes_Å3": {"Ca": 14.0, "Mg": 7.8, "Ru": 20.2, "Ge": 25.7}}, "structure": {"cell": {"a": 4.251, "c": 6.291}, "sites": [["Ca", "1a", 0, 0, 0], ["Mg", "1b", 0.5, 0.5, 0.3657], ["Ru", "2c", 0.5, 0, 0.6644], ["Ge", "1a", 0, 0, 0.4765], ["Ge", "1b", 0.5, 0.5, 0.8763]], "relaxed_in": "r²SCAN", "starting_structure": "a calculated one from the Open Quantum Materials Database"}, "ground_state": {"method": "r²SCAN", "program": "our DFT code", "energy_above_hull_meV_per_atom": 16, "magnetic_order": "none"}, "run_times": {"this_property": ["Our DFT code, r²SCAN single point with Bader charges (6 atoms, 768 k-points): 23 s on 4 vCPUs (AMD EPYC)."]}}